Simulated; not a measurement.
{"series": "Ions by the loss of Br from MoClBrₙ, in the gas", "what_changes": "the number of Br ligands, n", "about": "These values are gathered from the members' own records, and the series may have further members that aren't given here. A pair of members is compared in the methods that have both. The methods disagree on it if two put it in opposite orders, each by more than any stated margin, and it's otherwise too close to tell if one is within that margin. Signs are counted likewise. A percentage is null where the mean size is within the margin. Agreement between methods doesn't show that they're right.", "quantities": [{"quantity": "the threshold at 0 K of dissociative attachment, with the electron on what is lost, in eV", "methods_and_checks": ["A threshold is the least energy that an electron has to bring for the parts at rest, with no barrier or resonance calculated, and a negative one means that the step gives out energy. Single points in PySCF, in a triple-zeta basis with diffuse functions (quadruple zeta for CCSD(T)), on ωB97X-D3(BJ) structures, with a shared spin–orbit shift and, unless the value is vertical, zero-point energy. A member may never have been made. Each ion has the lowest form that any start reached. Other isomers weren't searched for, and may lie lower. Thresholds of attachment aren't checked against measurements."], "members": [{"member": "e⁻ + MoClBr → MoCl + Br⁻", "ωB97M-V": 0.03, "PBE0-D3(BJ)": 0.06, "r²SCAN-D4": 0.06, "B2GP-PLYP-D3(BJ)": 0.16, "CCSD(T)": 0.05}, {"member": "e⁻ + MoClBr2 → MoClBr + Br⁻", "ωB97M-V": -0.03, "PBE0-D3(BJ)": 0.08, "r²SCAN-D4": 0.12, "B2GP-PLYP-D3(BJ)": 0.19, "CCSD(T)": 0.04}, {"member": "e⁻ + MoClBr3 → MoClBr2 + Br⁻", "ωB97M-V": -0.59, "PBE0-D3(BJ)": -0.38, "r²SCAN-D4": -0.21, "B2GP-PLYP-D3(BJ)": -0.2, "CCSD(T)": -0.47}, {"member": "e⁻ + MoClBr4 → MoClBr3 + Br⁻", "ωB97M-V": -2.26, "PBE0-D3(BJ)": -2.0, "r²SCAN-D4": -1.9, "B2GP-PLYP-D3(BJ)": -1.71, "CCSD(T)": -2.01}], "agreement": {"margin": 0.05, "all methods": {"on_each_member's_sign": {"agree": 2, "disagree": 0, "too_close_to_tell": 2}, "on_each_pair's_order": {"agree": 5, "disagree": 1}}, "PBE0-D3(BJ) against ωB97M-V": {"on_each_member's_sign": {"agree": 2, "disagree": 0, "too_close_to_tell": 2}, "on_each_pair's_order": {"agree": 5, "disagree": 0, "too_close_to_tell": 1}, "mean_difference": 0.152, "mean_absolute_difference_as_percent_of_the_mean_size": 21.0, "mean_absolute_difference_in_changes_between_members_as_percent_of_their_mean_size": 10.6}, "r²SCAN-D4 against ωB97M-V": {"on_each_member's_sign": {"agree": 2, "disagree": 0, "too_close_to_tell": 2}, "on_each_pair's_order": {"agree": 5, "disagree": 1}, "mean_difference": 0.23, "mean_absolute_difference_as_percent_of_the_mean_size": 31.6, "mean_absolute_difference_in_changes_between_members_as_percent_of_their_mean_size": 17.0}, "B2GP-PLYP-D3(BJ) against ωB97M-V": {"on_each_member's_sign": {"agree": 2, "disagree": 0, "too_close_to_tell": 2}, "on_each_pair's_order": {"agree": 5, "disagree": 0, "too_close_to_tell": 1}, "mean_difference": 0.322, "mean_absolute_difference_as_percent_of_the_mean_size": 44.3, "mean_absolute_difference_in_changes_between_members_as_percent_of_their_mean_size": 19.2}, "CCSD(T) against ωB97M-V": {"on_each_member's_sign": {"agree": 2, "disagree": 0, "too_close_to_tell": 2}, "on_each_pair's_order": {"agree": 5, "disagree": 0, "too_close_to_tell": 1}, "mean_difference": 0.115, "mean_absolute_difference_as_percent_of_the_mean_size": 15.8, "mean_absolute_difference_in_changes_between_members_as_percent_of_their_mean_size": 10.0}}}, {"quantity": "the threshold at 0 K of dissociative ionisation, in eV", "methods_and_checks": ["A threshold is the least energy that an electron has to bring for the parts at rest, with no barrier or resonance calculated, and a negative one means that the step gives out energy. Single points in PySCF, in a triple-zeta basis with diffuse functions (quadruple zeta for CCSD(T)), on ωB97X-D3(BJ) structures, with a shared spin–orbit shift and, unless the value is vertical, zero-point energy. A member may never have been made. Each ion has the lowest form that any start reached. Other isomers weren't searched for, and may lie lower. The check that follows covers only the members that are marked as within it. On 16 measured thresholds of dissociative ionisation (of halomethanes, three hydrides and three carbonyls), ωB97M-V is off by a mean of 0.25 eV (2.1%), which passes the limit of 3% that was set beforehand, as do its trends."], "members": [{"member": "e⁻ + MoClBr → MoCl⁺ + Br + 2 e⁻", "ωB97M-V": 11.25, "PBE0-D3(BJ)": 11.46, "r²SCAN-D4": 11.7, "B2GP-PLYP-D3(BJ)": 11.43, "CCSD(T)": 11.46}, {"member": "e⁻ + MoClBr2 → MoClBr⁺ + Br + 2 e⁻", "ωB97M-V": 11.82, "PBE0-D3(BJ)": 11.86, "r²SCAN-D4": 11.85, "B2GP-PLYP-D3(BJ)": 11.86, "CCSD(T)": 11.82}, {"member": "e⁻ + MoClBr3 → MoClBr2⁺ + Br + 2 e⁻", "ωB97M-V": 11.55, "PBE0-D3(BJ)": 11.62, "r²SCAN-D4": 11.65, "B2GP-PLYP-D3(BJ)": 11.61, "CCSD(T)": 11.53}, {"member": "e⁻ + MoClBr4 → MoClBr3⁺ + Br + 2 e⁻", "ωB97M-V": 9.68, "PBE0-D3(BJ)": 9.75, "r²SCAN-D4": 9.73, "B2GP-PLYP-D3(BJ)": 9.73, "CCSD(T)": 9.73}], "agreement": {"margin": 0.05, "all methods": {"on_each_member's_sign": {"agree": 4, "disagree": 0}, "on_each_pair's_order": {"agree": 5, "disagree": 0, "too_close_to_tell": 1}}, "PBE0-D3(BJ) against ωB97M-V": {"on_each_member's_sign": {"agree": 4, "disagree": 0}, "on_each_pair's_order": {"agree": 6, "disagree": 0}, "mean_difference": 0.0975, "mean_absolute_difference_as_percent_of_the_mean_size": 0.9, "mean_absolute_difference_in_changes_between_members_as_percent_of_their_mean_size": 7.6}, "r²SCAN-D4 against ωB97M-V": {"on_each_member's_sign": {"agree": 4, "disagree": 0}, "on_each_pair's_order": {"agree": 5, "disagree": 0, "too_close_to_tell": 1}, "mean_difference": 0.157, "mean_absolute_difference_as_percent_of_the_mean_size": 1.4, "mean_absolute_difference_in_changes_between_members_as_percent_of_their_mean_size": 19.5}, "B2GP-PLYP-D3(BJ) against ωB97M-V": {"on_each_member's_sign": {"agree": 4, "disagree": 0}, "on_each_pair's_order": {"agree": 6, "disagree": 0}, "mean_difference": 0.0825, "mean_absolute_difference_as_percent_of_the_mean_size": 0.7, "mean_absolute_difference_in_changes_between_members_as_percent_of_their_mean_size": 6.4}, "CCSD(T) against ωB97M-V": {"on_each_member's_sign": {"agree": 4, "disagree": 0}, "on_each_pair's_order": {"agree": 6, "disagree": 0}, "mean_difference": 0.06, "mean_absolute_difference_as_percent_of_the_mean_size": 0.6, "mean_absolute_difference_in_changes_between_members_as_percent_of_their_mean_size": 11.0}}}, {"quantity": "the threshold at 0 K of dissociative attachment, with the electron on what remains, in eV", "methods_and_checks": ["A threshold is the least energy that an electron has to bring for the parts at rest, with no barrier or resonance calculated, and a negative one means that the step gives out energy. Single points in PySCF, in a triple-zeta basis with diffuse functions (quadruple zeta for CCSD(T)), on ωB97X-D3(BJ) structures, with a shared spin–orbit shift and, unless the value is vertical, zero-point energy. A member may never have been made. Each ion has the lowest form that any start reached. Other isomers weren't searched for, and may lie lower. Thresholds of attachment aren't checked against measurements."], "members": [{"member": "e⁻ + MoClBr → MoCl⁻ + Br", "note": "The quintet of MoCl⁻ lies too close to its septet to be sure of its spin.", "ωB97M-V": 2.14, "PBE0-D3(BJ)": 2.18, "r²SCAN-D4": 2.21, "B2GP-PLYP-D3(BJ)": 2.32, "CCSD(T)": 2.09}, {"member": "e⁻ + MoClBr2 → MoClBr⁻ + Br", "ωB97M-V": 0.73, "PBE0-D3(BJ)": 0.85, "r²SCAN-D4": 1.0, "B2GP-PLYP-D3(BJ)": 0.96, "CCSD(T)": 0.73}, {"member": "e⁻ + MoClBr3 → MoClBr2⁻ + Br", "note": "CCSD(T) is unsure, since its triples move it by 0.64 eV for this value.", "ωB97M-V": -0.06, "PBE0-D3(BJ)": 0.33, "r²SCAN-D4": 0.66, "B2GP-PLYP-D3(BJ)": 0.51, "CCSD(T)": 0.14}, {"member": "e⁻ + MoClBr4 → MoClBr3⁻ + Br", "note": "ωB97M-V is 0.42 eV from CCSD(T) for this value, so the main value is unsure. CCSD(T) is unsure, since its triples move it by 0.90 eV for this value.", "ωB97M-V": -2.06, "PBE0-D3(BJ)": -1.52, "r²SCAN-D4": -1.18, "B2GP-PLYP-D3(BJ)": -1.14, "CCSD(T)": -1.64}], "agreement": {"margin": 0.05, "all methods": {"on_each_member's_sign": {"agree": 3, "disagree": 1}, "on_each_pair's_order": {"agree": 6, "disagree": 0}}, "PBE0-D3(BJ) against ωB97M-V": {"on_each_member's_sign": {"agree": 3, "disagree": 1}, "on_each_pair's_order": {"agree": 6, "disagree": 0}, "mean_difference": 0.273, "mean_absolute_difference_as_percent_of_the_mean_size": 21.8, "mean_absolute_difference_in_changes_between_members_as_percent_of_their_mean_size": 13.2}, "r²SCAN-D4 against ωB97M-V": {"on_each_member's_sign": {"agree": 3, "disagree": 1}, "on_each_pair's_order": {"agree": 6, "disagree": 0}, "mean_difference": 0.485, "mean_absolute_difference_as_percent_of_the_mean_size": 38.9, "mean_absolute_difference_in_changes_between_members_as_percent_of_their_mean_size": 21.5}, "B2GP-PLYP-D3(BJ) against ωB97M-V": {"on_each_member's_sign": {"agree": 3, "disagree": 1}, "on_each_pair's_order": {"agree": 6, "disagree": 0}, "mean_difference": 0.475, "mean_absolute_difference_as_percent_of_the_mean_size": 38.1, "mean_absolute_difference_in_changes_between_members_as_percent_of_their_mean_size": 19.1}, "CCSD(T) against ωB97M-V": {"on_each_member's_sign": {"agree": 3, "disagree": 1}, "on_each_pair's_order": {"agree": 6, "disagree": 0}, "mean_difference": 0.142, "mean_absolute_difference_as_percent_of_the_mean_size": 13.4, "mean_absolute_difference_in_changes_between_members_as_percent_of_their_mean_size": 12.0}}}]}